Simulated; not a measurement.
{"formula": "SrAu3In3", "space_group": "Pmmn", "property": "surface energy and work function", "of": {"face": "(0 1 0)", "termination": "half a plane of SrAuIn, with In at 1.54 Å beneath it as cut"}, "method": {"name": "r²SCAN on a slab", "program": "dft", "known_error": "In our r²SCAN tests, work functions were 0.2 eV too low on average and up to 0.7 (37 faces of 16 crystals), and five elements' mean surface energies within 21% of measurement; compounds' are untested."}, "notes": ["The surface stress is rough: in our test on one face of a metal, it went from 0.8 to 1.9 N/m with the mesh and the thickness.", "The cut leaves half of one plane on each side, and a face that ends in a whole plane can have very different values.", "The cut breaks 14.3 Au–In (2.80 to 2.93 Å), 9.5 Sr–Au (3.36 to 3.73 Å), 7.2 Sr–In (3.60 to 3.87 Å) and 2.4 In–In (3.09 Å) bonds per nm², for the two new faces together.", "The slab is bare and stoichiometric. A learned potential (PET-OMat) chose its cut and starting positions, from which r²SCAN relaxed it. A reconstruction may have been missed, and no other thickness was tried.", "The values leave out spin–orbit coupling."], "structure": {"origin_choice": 2, "cell": {"a": 4.571, "b": 7.834, "c": 9.17}, "sites": [["Sr", "2a", 0.25, 0.25, 0.2276], ["Au", "2b", 0.25, 0.75, 0.4515], ["Au", "4e", 0.25, 0.0207, 0.9101], ["In", "2b", 0.25, 0.75, 0.131], ["In", "4e", 0.25, 0.0528, 0.6146]], "relaxed_in": "r²SCAN", "starting_structure": "a calculated one from the Materials Project", "slab": {"atoms": 56, "thickness_A": 15.7, "surface_cell": {"a": 9.14, "b": 9.17, "gamma": 90.0}}}, "values": {"surface_energy_J_per_m2": 0.85, "work_function_eV": 3.5, "tensile_surface_stress_averaged_over_directions_N_per_m": 0.7, "outer_atoms_move_out_from_slab_middle_A": {"Sr": -0.44, "Au": -0.28, "In": -0.22}}, "ground_state": {"method": "r²SCAN", "program": "dft", "energy_above_hull_meV_per_atom": 0, "magnetic_order": "none"}, "notes_on_the_results": {"notes": ["Another cut of this face gives 0.85 J/m², as the mean of its two sides."]}, "run_times": {"this_property": ["The learned potential PET-OMat, first guess at the structure, which DFT may not use (14 atoms): 13 s on 4 vCPUs (AMD EPYC).", "The learned potential PET-OMat, screening and relaxations of candidate slabs, 3 runs (at most 112 atoms): from 58 s (1 face) to 8.4 min (14 faces) on 16 vCPUs (AMD EPYC), summing to 10 min.", "r²SCAN relaxation in a fixed cell (56 atoms, 12 k-points, cell with vacuum, 6 steps): 7 s on one H100 GPU.", "r²SCAN relaxation in a fixed cell (28 atoms, 40 k-points, cell with vacuum, 4 steps): 4.4 min on 4 vCPUs (Intel Xeon Platinum 8488C).", "r²SCAN relaxation in a fixed cell, 3 runs (cell with vacuum): from 35 s (28 atoms, 40 k-points, 5 steps) to 3.2 min (56 atoms, 16 k-points, 6 steps) on 16 vCPUs (Intel Xeon), summing to 5.3 min.", "r²SCAN single point, 6 runs: from 32 s (14 atoms, 648 k-points) to 4.9 min (56 atoms, 36 k-points, cell with vacuum) on 16 vCPUs (Intel Xeon), summing to 11 min.", "r²SCAN single point, 3 runs: from 59 s (14 atoms, 672 k-points) to 6.8 min (28 atoms, 84 k-points, cell with vacuum) on 4 vCPUs, summing to 14 min.", "Together these used 8.5 vCPU-hours and 7 s of an H100.", "These runs were for 5 cuts of its faces together."]}}